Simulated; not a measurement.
{"material": "amorphous Hf₅₁Ti₂₇Si₂₂ oxide", "nominal_atomic_percent": {"Hf": 17.0, "O": 66.67, "Si": 7.33, "Ti": 9.0}, "how_its_cells_were_made": "The learned potential PET-MAD-S 1.6 cooled 6 melts of about 100 atoms (starting temperature 3800 to 4400 K) at 85 to 97 K/ps, with its pressure corrected to DFT's, to 45% of their starting temperature, and then to 300 K in a few ps. VASP, in r²SCAN+rVV10 without spin, then relaxed each glass's atoms and volume at 0 K. Springs kept the hot anions from pairing. So fast a quench leaves more disorder than a real glass has, and the composition may really crystallise or unmix.", "cells": 6, "density": {"method": "The volume that VASP's r²SCAN+rVV10 gave after the learned potential's quench.", "known_error": "It was 4% from the measured density (root mean square) in 45 oxide glasses and dense films.", "g_per_cm3": 6.43}, "thermal_conductivity": {"method": "Calculated by the harmonic theory of Allen and Feldman, in r²SCAN+rVV10 without spin, by our plane-wave PAW DFT code. That relaxed each cell's atoms again at its volume, to 0.003 eV/Å, and found its force constants by perturbation theory, at 500 eV and Γ. They were interpolated to 4×4×4 wavevectors, with the long-ranged forces of the Born charges. A mode's diffusivity sums its couplings to the others by the heat flux, and we gave that sum's delta function a Gaussian's standard deviation of 1.2 to 1.3 meV, which is four spacings of the lower half of the modes. The modes have Bose–Einstein statistics, and the structure is frozen at every temperature. Anharmonicity, the long free paths of sound waves, any electrons' heat and a film's interfaces are left out.", "known_error": "It usually reads low, and it failed its check on films. For about 55 bulk oxide glasses at room temperature, it gave a median 0.8 of the measured value, and 0.65 to 1.1 for eight in ten. About a quarter of those were measured as diffusivities, which we multiplied by our own heat capacities. For 19 oxide and nitride films the median was 0.8 too, but that range was 0.5 to 1.6, and it predicted the changes between one laboratory's films no better than assuming none. In–Zn and In–Ga–Zn oxides read 0.45 to 0.75, and no oxide of Hf or Zr could be checked. Other temperatures are nearly unchecked, and the cold values can be much lower still, as Si₃N₄'s was at 100 K.", "numerical_tests": "In tests on three to fourteen oxide cells each, other k-points, a higher cutoff or HSE06 moved the value at 300 K by under 2%. Twice the atoms moved Al₂O₃'s by 2%, and SiO₂'s by −1 ± 8%. VASP's force constants, with our own sum, agreed within 3% in two cells.", "cautions": ["Some of these results are doubtful; see the notes after them."], "at_300_k_w_per_m_k": 0.749, "its_standard_error_over_the_cells": 0.02, "by_cell_at_300_k_w_per_m_k": {"1": 0.747, "2": 0.703, "3": 0.763, "4": 0.745, "5": 0.812, "6": 0.724}, "thermal_diffusivity_at_300_k_mm2_per_s": 0.312, "by_temperature_w_per_m_k": {"100 K": 0.353, "150 K": 0.497, "200 K": 0.606, "250 K": 0.688, "300 K": 0.749, "400 K": 0.828, "500 K": 0.874, "600 K": 0.902}, "notes_on_the_results": {"cautions": ["In cell 2, some interpolated modes away from Γ are imaginary, and are left out."]}}, "minimum_thermal_conductivity": {"method": "Cahill and Pohl's formula, for comparison, with the speeds of sound from Voigt's averages of VASP's r²SCAN+rVV10 elastic constants. For those a learned potential proposed how the ions follow a strain.", "known_error": "For about 75 oxides and nitrides, the value at 300 K was a median 1.0 times the measured one, and 0.7 to 1.6 for eight in ten. Such cells' Young's moduli average about a fifth under the measured ones, so the speeds are probably a tenth low.", "longitudinal_and_transverse_speeds_km_per_s": [5.01, 2.69], "at_300_k_w_per_m_k": 0.97, "at_high_temperature_w_per_m_k": 1.1}, "thermodynamics": {"method": "Our harmonic sums over the same r²SCAN+rVV10 modes of our DFT code, at constant volume.", "known_error": "They weren't checked against measurements. They leave out anharmonicity, expansion, the glass transition and the configurational entropy.", "heat_capacity_j_per_g_k": {"100 K": 0.146, "150 K": 0.225, "200 K": 0.287, "250 K": 0.336, "300 K": 0.373, "400 K": 0.423, "500 K": 0.454, "600 K": 0.473}, "vibrational_entropy_at_300_k_j_per_k_and_mole_of_atoms": 18.0, "zero_point_energy_mev_per_atom": 77.9}, "vibrations": {"method": "Our sums over the same harmonic r²SCAN+rVV10 modes and Allen–Feldman diffusivities of our DFT code, with the cells pooled. A participation ratio is 1 where all atoms share a mode's energy equally.", "known_error": "They weren't checked against measurements. In four cells of various glasses, VASP's wavenumbers agreed within about 5 cm⁻¹ (root mean square). So small a cell describes the lowest band poorly, and overstates a localised mode's participation ratio.", "columns": ["per cent of the modes", "their mean diffusivity in mm²/s", "per cent of the conductivity at 300 K", "their mean participation ratio at Γ", "per cent of the infrared intensity at Γ, by the Born charges of every cell"], "by_wavenumber_per_cm": {"0 to 100": [8.0, 0.548, 19.6, 0.19, 0.7], "100 to 200": [16.0, 0.33, 22.9, 0.3, 4.3], "200 to 300": [15.3, 0.289, 17.7, 0.4, 9.6], "300 to 400": [14.1, 0.277, 14.0, 0.38, 16.1], "400 to 500": [12.6, 0.263, 10.3, 0.33, 16.1], "500 to 600": [11.1, 0.248, 7.2, 0.3, 14.8], "600 to 700": [6.9, 0.283, 4.2, 0.25, 10.1], "700 to 800": [5.0, 0.239, 2.0, 0.18, 6.9], "800 to 900": [4.4, 0.189, 1.1, 0.11, 8.4], "900 to 1000": [3.8, 0.138, 0.5, 0.1, 5.7], "1000 to 1100": [2.3, 0.153, 0.3, 0.06, 6.0], "1100 to 1200": [0.5, 0.077, 0.0, 0.03, 1.1]}}, "dielectric_response": {"method": "Perturbation theory in r²SCAN+rVV10 by our DFT code, on a shifted 2×2×2 mesh, with the ions' part from the harmonic modes at Γ. One soft mode can dominate that part in a cell, so these are medians over every cell.", "known_error": "These weren't themselves checked against measurements. In 356 oxide cells both constants were a median 2% above those of a method in VASP, whose static constant erred by about 25% against measured oxides. That one was 1.6 to 1.8 times too high for five of nine films with much La or Zr, and only 0.4 to 0.6 of the four highest measured constants, those of Nb₂O₅, SrTa₂O₆, LaLuO₃ and a bismuth borate.", "electronic_dielectric_constant": 4.05, "static_dielectric_constant": 16.8, "mean_born_charges_e": {"Hf": 5.03, "O": -2.31, "Si": 3.67, "Ti": 4.57}}, "run_times": ["r²SCAN+rVV10 relaxation, perturbation theory with a field and Allen–Feldman sums in our DFT code, 6 runs (99 to 102 atoms): 588 to 763 s each on 16 vCPUs (AMD EPYC)."]}